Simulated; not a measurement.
{"formula": "Sc4C2BiP", "space_group": "P-6m2", "property": "relaxed structure and formation energy", "method": {"name": "r²SCAN", "program": "dft", "known_error": "On compounds other than oxides and halides in our tests, it missed measured formation enthalpies by 0.06 eV per atom and volumes by 1.6% on average. Its competing phases and elements may have used any of our builds. Put on one zero, their energies agreed within 0.13 meV per atom in nine of ten, but about one magnetic run in fifty ended in another state."}, "notes": ["A learned potential took the relaxation's first steps, and DFT finished it. No distortion of lower symmetry was looked for, except any that an order of spins or orbitals brings, so the crystal may be unstable against one.", "The values with spin–orbit coupling rest on a further run, with no atom moved. All the others leave it out.", "The hull is built from a list of measured and predicted phases of these elements, in the same method. Most of those were relaxed by a learned potential and then loosely by DFT, which in a few left the potential's cell as it was.", "In our tests the cohesive energies of 22 transition metals missed by 0.4 eV per atom on average, and a compound carries its elements' errors in proportion.", "Without spin–orbit coupling, which lowers free atoms of Tl, Pb, Bi and Po, the cohesive energy is too high.", "The states at the Fermi level are averaged over about 0.1 eV.", "A label such as Sc1 counts that element's sites, in the structure's order.", "Our list of phases has no other structure of this formula, so none was compared."], "values": {"formation_energy_eV_per_atom": -0.915, "energy_above_hull_meV_per_atom": 50, "cohesive_energy_eV_per_atom": 5.54, "band_gap_eV": 0.0, "states_at_fermi_level_per_eV_per_atom": 0.16, "unenhanced_sommerfeld_coefficient_mJ_per_K2_per_mol_of_atoms": 0.37, "density_g_per_cm3": 5.29, "volume_Å3_per_atom": 17.41, "magnetic_order": "none", "formation_energy_with_spin_orbit_eV_per_atom": -0.908, "band_gap_with_spin_orbit_eV": 0.0, "states_at_fermi_level_with_spin_orbit_per_eV_per_atom": 0.16, "dimensions_of_bonding": 3, "is_polar": false, "nearest_neighbours_Å": {"Sc–C": 2.26, "Sc–P": 2.67, "Sc–Bi": 3.25}, "neighbours": {"Sc1": "3 C at 2.40 Å, 3 P at 2.67 Å and 10 Sc (3 at 3.14, 6 at 3.44 and 1 at 3.55 Å) [ScC₃P₃ octahedron, angles 80 to 94°]", "Sc2": "3 C at 2.26 Å, 9 Sc (3 at 3.14 and 6 at 3.44 Å) and 3 Bi at 3.25 Å", "C": "6 Sc (3 at 2.26 and 3 at 2.40 Å)", "Bi": "6 Sc at 3.25 Å and 6 Bi at 3.44 Å [anticuboctahedron]", "P": "6 Sc at 2.67 Å"}, "lowest_mixture_of_other_formulas": [{"formula": "Sc2CBi", "space_group": "P6_3/mmc", "share_of_atoms": 0.5, "formation_energy_eV_per_atom": -0.779, "structure_is_from": "OQMD"}, {"formula": "ScP", "space_group": "Fm-3m", "share_of_atoms": 0.208, "formation_energy_eV_per_atom": -1.693, "structure_is_from": "the Materials Project"}, {"formula": "Sc3C4", "space_group": "P4/mnc", "share_of_atoms": 0.146, "formation_energy_eV_per_atom": -0.554, "structure_is_from": "the Materials Project"}, {"formula": "Sc4C2P", "space_group": "Cmcm", "share_of_atoms": 0.146, "formation_energy_eV_per_atom": -0.976, "structure_is_from": "OQMD"}], "energy_above_that_mixture_meV_per_atom": 50}, "structure": {"cell": {"a": 3.444, "c": 13.557}, "sites": [["Sc", "2g", 0, 0, 0.3689], ["Sc", "2h", "1/3", "2/3", 0.1898], ["C", "2i", "2/3", "1/3", 0.2697], ["Bi", "1a", 0, 0, 0], ["P", "1d", "1/3", "2/3", 0.5]], "relaxed_in": "r²SCAN", "before_relaxation": {"source": "a calculated one from the Open Quantum Materials Database", "space_group": "P-6m2", "cell": {"a": 3.44, "c": 13.624}, "sites": [["Sc", "2g", 0, 0, 0.3685], ["Sc", "2h", "1/3", "2/3", 0.1898], ["C", "2i", "2/3", "1/3", 0.2702], ["Bi", "1a", 0, 0, 0], ["P", "1d", "1/3", "2/3", 0.5]]}}, "notes_on_the_results": {"notes": ["Through its 3 C and 3 P, Sc1 shares a face with 1 Sc, edges with 9 Sc, and corners with 9 Sc (Sc–C/P–Sc 136 to 175°). Through its 3 C, Sc2 shares edges with 3 Sc, and corners with 9 Sc (Sc–C–Sc 99 to 175°). That count leaves out Bi.", "The formation energy is relative to hcp Sc (ferromagnetic in r²SCAN, unlike the real metal; the moments lower that metal by about 40 meV per Sc atom), graphite, rhombohedral Bi and black P (measured enthalpies usually start from red P or else from white P, which lies higher).", "No lower state came from starting with parallel or opposed spins."]}, "run_times": {"relaxation_and_ground_state": ["The learned potential PET-MAD, first guess at the structure, which DFT may not use (8 atoms): 12 s on 4 vCPUs (AMD EPYC).", "r²SCAN single point, 8 runs: from 7 s (8 atoms, 300 k-points, light settings) to 42 s (16 atoms, 200 k-points, spin-polarised, light settings) on 4 vCPUs (AMD EPYC), summing to 1.9 min.", "r²SCAN single point, 2 runs (16 atoms, spin-polarised, light settings): 15 s (150 k-points) and 21 s (200 k-points) on 16 vCPUs (AMD EPYC).", "r²SCAN relaxation (8 atoms, 363 k-points, 6 steps): 18 s on 4 vCPUs (AMD EPYC).", "r²SCAN relaxation (8 atoms, 784 k-points, 5 steps): 13 s on 16 vCPUs (AMD EPYC).", "r²SCAN single point with band energies (8 atoms, 432 k-points, bands at 144 k-points): 26 s on 4 vCPUs (AMD EPYC).", "r²SCAN single point with density of states (8 atoms, 243 k-points, 1,944-point k-mesh for the density of states): 15 s on 4 vCPUs (AMD EPYC).", "r²SCAN+SOC single point with density of states (8 atoms, 243 k-points, 1,944-point k-mesh for the density of states): 18 s on 16 vCPUs (AMD EPYC).", "Together these used 30 vCPU-minutes."]}}